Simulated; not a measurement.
{"formula": "LaIr2", "space_group": "Fd-3m", "property": "relaxed structure and ground state", "method": {"name": "r²SCANh", "program": "dft", "in_general": "The crystal is relaxed with density functional theory in a plane-wave PAW code, using r²SCANh, a hybrid of r²SCAN with a tenth of exact exchange, with spin. DFT starts from a learned potential's guess (PET-MAD or PET-OMat) where that lies near the starting structure, and from the starting structure too where the guess goes far. A few collinear magnetic orders are tried wherever a moment survives, and the relaxation keeps the starting symmetry unless such an order lowers it. All this is at 0 K, for perfectly ordered crystals, without zero-point energy, spin–orbit coupling, a Hubbard U or long-range dispersion forces. Here r²SCAN relaxes each crystal first and searches its magnetic orders. r²SCANh then relaxes it again on a coarser k-mesh, and its energy is corrected to the usual mesh by the change that r²SCAN shows between the two. That leaves an error of about 2 meV per atom in an insulator, and up to 20 in a metal. Where both functionals give a crystal no moments and a gap of over 0.15 eV, and r²SCAN shows that the coarser mesh displaces its structure, that is corrected in the same way."}, "notes": ["r²SCANh began from r²SCAN's result, and ran on a coarser k-mesh. Its energy is corrected to the usual mesh by the change that r²SCAN shows between the two, which in a metal leaves it uncertain by 5 to 20 meV per atom."], "structure": {"origin_choice": 2, "cell": {"a": 7.683}, "sites": [["La", "8a", 0.125, 0.125, 0.125], ["Ir", "16d", 0.5, 0.5, 0.5]], "relaxed_in": "r²SCANh", "starting_structure": "a measured one from the Crystallography Open Database", "before_relaxation": {"space_group": "Fd-3m", "origin_choice": 2, "cell": {"a": 7.686}, "sites": [["La", "8a", 0.125, 0.125, 0.125], ["Ir", "16d", 0.5, 0.5, 0.5]]}}, "values": {"volume_Å3_per_atom": 18.9, "density_g_per_cm3": 15.33, "formation_energy_eV_per_atom": -0.824, "band_gap_eV": 0.0, "magnetic_order": "none"}, "measured": ["Measured at an unlisted temperature: a = 7.686 Å (Compton and Matthias, Acta Crystallographica 12, 651, 1959; COD 2310884). The relaxed volume is 0.1% smaller."], "notes_on_the_results": {"notes": ["Relaxed LaIr₂: space group Fd-3m, 6 atoms in the primitive cell, 18.90 Å³ per atom, 15.33 g/cm³", "Neighbours: La has 12 Ir at 3.19 Å and 4 La at 3.33 Å. Ir has 6 Ir at 2.72 Å and 6 La at 3.19 Å [icosahedron].", "Formation energy: −0.824 eV per atom, from double hcp La (space group P6_3/mmc) and fcc Ir (space group Fm-3m).", "Magnetism: no moments. No lower state with moments came from a search in r²SCAN, or from a start with high spins in r²SCANh.", "r²SCAN had relaxed the crystal to 19.04 Å³ per atom.", "Band gap (r²SCANh): none, so it is a metal."]}, "run_times": {"this_calculation": ["r²SCAN single point, 7 runs (6 atoms): from 6 s (7×7×7 k-mesh, light settings) to 11 s (9×9×9 k-mesh) on 4 vCPUs (AMD EPYC), summing to 63 s.", "r²SCAN relaxation (6 atoms, 7×7×7 k-mesh, 4 steps): 10 s on 4 vCPUs (AMD EPYC).", "r²SCANh single point, 3 runs (6 atoms, 5×5×5 k-mesh): from 11 s to 33 s (spin-polarised) on 16 vCPUs (AMD EPYC), summing to 65 s.", "r²SCANh relaxation (6 atoms, 5×5×5 k-mesh, 4 steps): 1.7 min on 16 vCPUs (Intel Xeon).", "Together these used 50 vCPU-minutes."]}}